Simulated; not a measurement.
{"formula": "Y4Ir13Si9", "space_group": "Pmmn", "property": "electric field gradients and quadrupole couplings", "method": {"name": "r²SCAN", "program": "dft", "known_error": "These runs use's own PAW data, which differ from the ground state's."}, "notes": ["The gradients are for atoms at rest. Vzz is the tensor's principal value of largest size. A coupling is the size of eQVzz/h, for the isotope's tabulated quadrupole moment Q (Stone, IAEA, INDC(NDS)-0833, 2021). A site's number counts its element's sites in the structure's order.", "Spin–orbit coupling is left out, which can move the gradients at and beside Ir. In our tests it moved some heavy elements' by next to nothing, and Bi's in Bi₂Se₃ by over half."], "caution": "Some of these results are doubtful; see the notes after them.", "structure": {"origin_choice": 2, "cell": {"a": 3.943, "b": 10.952, "c": 18.896}, "sites": [["Y", "2a", 0.25, 0.25, 0.0197], ["Y", "2b", 0.25, 0.75, 0.5221], ["Y", "4e", 0.25, 0.5592, 0.7083], ["Ir", "2a", 0.25, 0.25, 0.3581], ["Ir", "2a", 0.25, 0.25, 0.7276], ["Ir", "2b", 0.25, 0.75, 0.8431], ["Ir", "4e", 0.25, 0.0495, 0.5469], ["Ir", "4e", 0.25, 0.0656, 0.1641], ["Ir", "4e", 0.25, 0.1225, 0.8556], ["Ir", "4e", 0.25, 0.5609, 0.039], ["Ir", "4e", 0.25, 0.6262, 0.3566], ["Si", "2a", 0.25, 0.25, 0.2314], ["Si", "2a", 0.25, 0.25, 0.6031], ["Si", "2b", 0.25, 0.75, 0.1026], ["Si", "4e", 0.25, 0.0605, 0.4195], ["Si", "4e", 0.25, 0.5672, 0.9145], ["Si", "4e", 0.25, 0.6242, 0.2289]], "relaxed_in": "r²SCAN", "starting_structure": "a calculated one from the Materials Cloud three-dimensional crystals database, as copied in the data set Massive Atomic Diversity"}, "values": {"sites": {"Y1": {"Vzz_1e21_V_per_m2": 3.55, "asymmetry": 0.38}, "Y2": {"Vzz_1e21_V_per_m2": -1.68, "asymmetry": 0.99}, "Y3": {"Vzz_1e21_V_per_m2": 3.22, "asymmetry": 0.5}, "Ir1": {"Vzz_1e21_V_per_m2": 48.2, "asymmetry": 0.22, "Vzz_axis": "along a", "isotope": "191Ir", "quadrupole_coupling_size_MHz": 950, "highest_NQR_line_MHz": 479}, "Ir2": {"Vzz_1e21_V_per_m2": 15.2, "asymmetry": 0.05, "Vzz_axis": "along b", "isotope": "191Ir", "quadrupole_coupling_size_MHz": 300, "highest_NQR_line_MHz": 150}, "Ir3": {"Vzz_1e21_V_per_m2": 17.3, "asymmetry": 0.13, "Vzz_axis": "along c", "isotope": "191Ir", "quadrupole_coupling_size_MHz": 341, "highest_NQR_line_MHz": 171}, "Ir4": {"Vzz_1e21_V_per_m2": 17.1, "asymmetry": 0.1, "Vzz_axis": "at 56° to its shortest bond (to Si)", "isotope": "191Ir", "quadrupole_coupling_size_MHz": 338, "highest_NQR_line_MHz": 169}, "Ir5": {"Vzz_1e21_V_per_m2": 7.86, "asymmetry": 0.96, "Vzz_axis": "at 87° to its shortest bond (to Si)", "isotope": "191Ir", "quadrupole_coupling_size_MHz": 155, "highest_NQR_line_MHz": 88.6}, "Ir6": {"Vzz_1e21_V_per_m2": 15.3, "asymmetry": 0.05, "Vzz_axis": "at 87° to its shortest bond (to Si)", "isotope": "191Ir", "quadrupole_coupling_size_MHz": 303, "highest_NQR_line_MHz": 151}, "Ir7": {"Vzz_1e21_V_per_m2": -9.81, "asymmetry": 0.69, "Vzz_axis": "along c (towards a neighbouring Si)", "isotope": "191Ir", "quadrupole_coupling_size_MHz": 194, "highest_NQR_line_MHz": 104}, "Ir8": {"Vzz_1e21_V_per_m2": 8.98, "asymmetry": 0.9, "Vzz_axis": "at 86° to its shortest bond (to Si)", "isotope": "191Ir", "quadrupole_coupling_size_MHz": 177, "highest_NQR_line_MHz": 99.9}, "Si1": {"Vzz_1e21_V_per_m2": 2.43, "asymmetry": 0.75}, "Si2": {"Vzz_1e21_V_per_m2": 1.14, "asymmetry": 0.76}, "Si3": {"Vzz_1e21_V_per_m2": 2.92, "asymmetry": 0.55}, "Si4": {"Vzz_1e21_V_per_m2": -2.06, "asymmetry": 0.63}, "Si5": {"Vzz_1e21_V_per_m2": -1.92, "asymmetry": 0.86}, "Si6": {"Vzz_1e21_V_per_m2": 2.81, "asymmetry": 0.42}}}, "ground_state": {"method": "r²SCAN", "program": "dft", "energy_above_hull_meV_per_atom": 0, "magnetic_order": "none"}, "notes_on_the_results": {"notes": ["By Löwdin's projections in the DFT code, Ir1's d orbitals hold 8.21 electrons, and dxy + dx²−y² − (dxz + dyz)/2 − dz² is −0.13, with z along the axis of Vzz; Ir3's d orbitals hold 8.11 electrons, and dxy + dx²−y² − (dxz + dyz)/2 − dz² is −0.14, with z along the axis of Vzz; Ir4's d orbitals hold 8.11 electrons, and dxy + dx²−y² − (dxz + dyz)/2 − dz² is −0.15, with z along the axis of Vzz. These counts move charge from anions to cations, so they compare only between sites with like neighbours, and to about 0.03 electron. A positive imbalance makes Vzz more positive, but uneven p orbitals, which aren't counted, often outweigh it.", "The gradient at Ir1, Ir2, Ir3, Ir4, Ir5, Ir6, Ir7 and Ir8 is less sure than the known error says.", "At Y1, Y2, Y3, Si1, Si2, Si3, Si4, Si5 and Si6, a coarser mesh of k-points may change the gradient by up to a quarter, or by 0.04 × 10²¹ V/m² where it is small.", "Where the asymmetry is near 1, Vzz's sign and axis say little."]}, "run_times": {"this_property": ["r²SCAN single point with electric field gradients (52 atoms, 120 k-points): 52 s on 16 vCPUs (Intel Xeon).", "r²SCAN single point with electric field gradients on a coarser k-mesh as a check (52 atoms, 72 k-points): 3.8 min on 4 vCPUs (Intel Xeon).", "r²SCAN single point (52 atoms, 108 k-points): 96 s on 16 vCPUs (AMD EPYC).", "Together these used 55 vCPU-minutes."]}}